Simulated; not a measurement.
{"formula": "NbCo2B", "space_group": "P2_1/c", "property": "surface energy and work function", "of": {"face": "(0 0 1)", "termination": "Nb, with B at 0.50 Å beneath it as cut"}, "method": {"name": "r²SCAN on a slab", "program": "dft", "known_error": "In our r²SCAN tests on four faces of Fe and Ni, work functions were 0.25 to 1.0 eV too low, and Fe's mean surface energy matched measurement; other magnets' are untested."}, "notes": ["The surface stress is rough: in our test on one face of a metal, it went from 0.8 to 1.9 N/m with the mesh and the thickness.", "The moments are sizes, for each element's outermost atoms, however deep those lie. Each is within a sphere whose radius is about 0.4 of its atom's shortest bond, so a change in that bond at the face changes the value by that alone.", "The cut breaks 27.2 Nb–Co (2.60 to 2.68 Å), 13.6 Co–B (2.10 to 2.13 Å), 13.6 Co–Co (2.34 to 2.80 Å), 13.6 Nb–B (2.44 to 2.45 Å) and 10.2 Nb–Nb (3.13 to 3.15 Å) bonds per nm², for the two new faces together.", "The slab is bare and stoichiometric. A learned potential (PET-OMat) chose its cut and starting positions, from which r²SCAN relaxed it. A reconstruction may have been missed, and no other thickness was tried.", "The remaining notes are on the crystal's structure and ground state.", "r²SCAN puts the magnetic metals Cr, Fe and Co too low in energy beside many of their compounds, so one that has been made can seem unstable, most of all where that element is among its competing phases.", "r²SCAN can give a metal moments that are too large, or that the real one lacks, and can choose the wrong order."], "caution": "Some of these results are doubtful; see the notes after them.", "structure": {"cell": {"a": 4.594, "b": 6.401, "c": 6.249, "beta": 110.29}, "sites": [["Nb", "4e", 0.1176, 0.2332, 0.0288], ["Co", "4e", 0.2845, 0.5565, 0.8466], ["Co", "4e", 0.3052, 0.5556, 0.3008], ["B", "4e", 0.4481, 0.7236, 0.6136]], "relaxed_in": "r²SCAN", "starting_structure": "a calculated one from the Materials Cloud three-dimensional crystals database, as copied in the data set Massive Atomic Diversity", "slab": {"atoms": 64, "thickness_A": 11.7, "surface_cell": {"a": 7.87, "b": 7.89, "gamma": 108.7}}}, "values": {"surface_energy_J_per_m2": 3.46, "work_function_eV": 3.63, "tensile_surface_stress_averaged_over_directions_N_per_m": 3.1, "outer_atoms_move_out_from_slab_middle_A": {"Nb": -0.2}, "moment_within_spheres_of_topmost_atoms_μB": {"Co": 1.43}, "their_moment_within_spheres_in_the_crystal_μB": {"Co": 1.26}}, "ground_state": {"method": "r²SCAN", "program": "dft", "energy_above_hull_meV_per_atom": 47, "magnetic_order": "antiferromagnetic"}, "notes_on_the_results": {"notes": ["The slab was started in the crystal's magnetic order, and no other was tried, but the spins of some Co atoms near a face turned over."]}, "run_times": {"this_property": ["The learned potential PET-OMat, first guess at the structure, which DFT may not use (32 atoms): 8 s on 4 vCPUs (Intel Xeon).", "The learned potential PET-OMat, screening and relaxations of candidate slabs, 3 runs (at most 96 atoms): from 59 s (1 face) to 3.2 min (8 faces) on 16 vCPUs (AMD EPYC), summing to 5.2 min.", "r²SCAN relaxation in a fixed cell, 5 runs (spin-polarised, cell with vacuum): from 4.8 min (64 atoms, 25 k-points, 6 steps) to 21 min (96 atoms, 20 k-points, 11 steps) on 16 vCPUs (Intel Xeon), summing to 60 min.", "r²SCAN single point, 8 runs (spin-polarised): from 2.8 min (32 atoms, 588 k-points) to 12 min (64 atoms, 49 k-points, cell with vacuum) on 16 vCPUs, summing to 42 min.", "Together these used 29 vCPU-hours.", "These runs were for 5 cuts of its faces together."]}}